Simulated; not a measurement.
{"formula": "Mg30ZnNiO32", "space_group": "P4/mmm", "property": "band gap", "method": {"name": "HSE06, without phonons or spin–orbit coupling", "program": "dft", "known_error": "In our tests on 44 magnetic insulators of 3d metals, HSE06 missed the measured gap, mostly an edge of absorption, by 0.7 eV on average, and was usually too wide."}, "notes": ["Whether the gap is direct is left open, since the calculated cell is nearly 32 copies of a smaller one, whose bands it folds together.", "Excitations within a partly filled d shell can absorb light far below this gap.", "The remaining notes are on the crystal's structure and ground state.", "r²SCAN+U can choose the wrong magnetic order, or give one to a crystal that really has none."], "caution": "The crystal's structure or ground state is in some doubt; see the notes after the results.", "values": {"band_gap_eV": 5.25, "gap_type": null, "least_direct_gap_eV": null, "sizes_of_the_largest_moments_within_atomic_spheres_μB": {"Ni": 1.7}}, "structure": {"cell": {"a": 8.41, "c": 8.413}, "sites": [["Mg", "1a", 0, 0, 0], ["Mg", "1b", 0, 0, 0.5], ["Mg", "2e", 0, 0.5, 0.5], ["Mg", "2f", 0, 0.5, 0], ["Mg", "4j", 0.2502, 0.2502, 0], ["Mg", "4k", 0.2506, 0.2506, 0.5], ["Mg", "8s", 0.2502, 0, 0.2501], ["Mg", "8t", 0.2507, 0.5, 0.2505], ["Zn", "1c", 0.5, 0.5, 0], ["Ni", "1d", 0.5, 0.5, 0.5], ["O", "2g", 0, 0, 0.2501], ["O", "2h", 0.5, 0.5, 0.2517], ["O", "4i", 0, 0.5, 0.2503], ["O", "4l", 0.2499, 0, 0], ["O", "4m", 0.2501, 0, 0.5], ["O", "4n", 0.2475, 0.5, 0], ["O", "4o", 0.2487, 0.5, 0.5], ["O", "8r", 0.2504, 0.2504, 0.25]], "relaxed_in": "r²SCAN+U (U = 2.4 eV on Ni)", "starting_structure": "a calculated one from the Materials Project"}, "ground_state": {"method": "r²SCAN+U", "program": "dft", "energy_above_hull_meV_per_atom": 3, "band_gap_eV": 3.95, "magnetic_order": "ferromagnetic", "kind_of_order_is_decided_in_this_method": false}, "notes_on_the_results": {"notes": ["The remaining notes are on the crystal's structure and ground state.", "The magnetic order is undecided, since the lowest states are too close to rank with confidence. The spins lie 8.4 Å or more apart and hardly couple, so they would be paramagnetic at all but the lowest temperatures."]}, "run_times": {"this_property": ["HSE06 single point with band energies (64 atoms, 8 k-points, bands at 4 k-points, spin-polarised): 36 s on 32 vCPUs (AMD EPYC)."]}}